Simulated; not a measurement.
{"material": "amorphous Hf₇₆Y₁₈Si₆ oxide", "family": "amorphous high-κ oxides", "design": {"base": "Hf", "second": "Si", "second_percent": 6, "third": "Y", "third_percent": 18, "fourth": null, "fourth_percent": 0, "nitrogen": 0}, "nominal_atomic_percent": {"Hf": 26.12, "O": 65.64, "Si": 2.06, "Y": 6.19}, "method": "One cell of this glass, which learned potentials quenched from the melt and DFT then relaxed. One cell's values scatter about the glass's. Springs kept the hot anions from pairing. So fast a quench leaves more disorder than a real glass has, and the composition may really crystallise or unmix. VASP then calculated the cells in r²SCAN+rVV10 at one k-point, without spin. A cell counts as relaxed if no force is over 0.15 eV/Å. A learned potential proposes how the ions follow a strain or a field, and directions in which it slides are pinned. That can leave one cell's modulus a fifth too high. The moduli are Voigt's averages, an upper bound. Neighbours are counted within 1.32 times the cation's usual distance to its three nearest anions, and their means are over the cations. The mean bond length averages each kind of bond's median. The formation energy is from the elements' crystals and molecules, whose runs had their own cutoff and k-meshes, with no correction. The electrons' responses are plain r²SCAN's. The spectrum is of independent electrons on a finer mesh, with the empty bands raised by HSE06's shift. Tauc's line is fitted where α is 30,000 to 200,000 per cm, and no gap is given where it ends well below the cells' lowest transitions. The index is at 633 nm, from ε∞ in a finite field, with that spectrum's dispersion.", "check_against_measurements": {"summary": "Against measurements on dense films and bulk glasses of oxides and oxynitrides, this method's mean error, and its root-mean-square error in a change, were: density 1% low and 5% (45 cases); Young's modulus 18% low and 21% (29 cases); index 1% high and 3% (34 cases); dielectric constant κ 3% low and 37% (76 cases); Tauc gap 13% low and 23% (31 cases, and 1 with no value). Over amorphous materials of all sorts, they were 1% high and 2% for 50 bond lengths, and 1% high and 13% for 53 coordination numbers. No formation energy or thermal conductivity was compared.", "properties": {"density": {"bar": "met", "least_change_taken_as_resolved": "12%"}, "Young's modulus": {"bar": "missed, with an error in a change of 21% (23% among films), against a bar of 11% and 64% for predicting no change", "least_change_taken_as_resolved": "26%"}, "refractive index": {"bar": "missed, with an error in a change of 4.1% among films, against a bar of 3.5% and 19% for predicting no change", "least_change_taken_as_resolved": "7%"}, "dielectric constant κ": {"bar": "missed, with an error in a change of 37% (45% among films), against a bar of 15% and 90% for predicting no change", "least_change_taken_as_resolved": "57%"}, "Tauc gap": {"bar": "missed, with an error in a change of 23%, against a bar of 9% and 39% for predicting no change", "least_change_taken_as_resolved": "26%"}, "mean bond length": {"bar": "missed, with an error in a change of 2.7% among films, against a bar of 2% and 22% for predicting no change", "least_change_taken_as_resolved": "4%"}, "mean coordination number": {"bar": "missed, with an error in a change of 13% (15% among films), against a bar of 10% and 69% for predicting no change", "least_change_taken_as_resolved": "17%"}}}, "atoms_in_the_cell": {"Hf": 26, "O": 65, "Si": 2, "Y": 6}, "density_g_per_cm3": 8.038, "youngs_modulus_gpa": 116.137, "mean_coordination": 5.971, "mean_bond_length_angstrom": 2.099, "formation_energy_ev_per_atom": -3.688, "static_dielectric_constant": 17.494, "refractive_index": 2.015, "tauc_gap_ev": 5.568, "bulk_modulus_gpa": 117.625, "shear_modulus_gpa": 43.483, "electronic_dielectric_constant": 3.946, "hse06_gap_between_levels_at_gamma_ev": 5.343, "failures": [], "structure_from_the_learned_potential": {"cubic_cell_side_angstrom": 10.911, "positions_angstrom": {"Hf": [[4.252, 10.034, 7.966], [7.28, 1.368, 8.776], [1.47, 5.291, 5.076], [3.402, 5.864, 1.721], [3.777, 8.738, 0.063], [4.037, 7.951, 4.841], [1.766, 7.971, 7.587], [1.381, 1.813, 6.884], [10.681, 2.596, 9.707], [0.415, 4.494, 1.912], [6.929, 10.417, 5.563], [6.849, 9.416, 0.031], [9.311, 2.33, 6.359], [9.899, 7.852, 5.749], [6.951, 7.458, 6.723], [6.191, 3.841, 2.363], [9.241, 9.663, 2.593], [4.328, 2.486, 5.126], [0.443, 7.435, 0.331], [8.643, 5.022, 8.23], [4.543, 5.149, 7.015], [0.532, 1.622, 3.918], [8.349, 6.563, 0.465], [5.708, 5.536, 10.258], [2.046, 1.063, 1.179], [8.995, 1.573, 1.185]], "O": [[8.377, 9.15, 6.474], [10.414, 8.796, 4.101], [0.408, 6.528, 6.35], [3.608, 1.7, 10.887], [5.407, 8.796, 1.38], [2.867, 6.23, 7.487], [5.362, 6.552, 5.767], [2.291, 7.646, 1.321], [10.819, 0.919, 5.682], [4.678, 4.442, 0.99], [2.035, 5.122, 3.041], [5.987, 8.771, 4.445], [4.925, 2.0, 2.128], [2.932, 0.727, 7.624], [5.907, 0.261, 0.65], [7.71, 10.34, 9.235], [10.158, 3.282, 0.778], [7.483, 2.479, 1.874], [1.59, 0.243, 3.014], [1.755, 2.945, 8.694], [3.602, 9.476, 3.704], [6.836, 7.442, 10.288], [5.374, 0.734, 4.936], [8.074, 8.053, 1.918], [3.267, 8.878, 6.537], [0.014, 9.017, 1.474], [7.853, 5.049, 10.065], [7.733, 10.46, 3.749], [4.932, 3.135, 6.903], [1.32, 2.692, 2.323], [3.222, 4.457, 5.568], [9.527, 7.915, 10.362], [2.407, 1.814, 5.047], [0.091, 9.006, 7.155], [1.621, 5.225, 0.437], [10.473, 1.674, 7.941], [0.627, 1.117, 10.79], [4.529, 6.645, 3.145], [5.958, 2.482, 10.226], [10.501, 5.054, 3.853], [1.008, 7.157, 9.33], [3.008, 10.238, 1.095], [5.876, 9.181, 7.006], [4.216, 4.606, 9.051], [6.372, 5.809, 8.002], [2.765, 9.055, 9.092], [4.164, 6.714, 10.774], [9.431, 2.751, 4.28], [8.137, 6.988, 5.113], [8.879, 4.437, 6.032], [2.158, 7.27, 4.565], [10.042, 0.694, 2.672], [8.865, 1.712, 10.087], [10.185, 6.112, 1.275], [6.724, 5.679, 1.381], [5.459, 0.773, 8.221], [7.865, 0.966, 6.681], [8.768, 7.023, 7.721], [8.42, 10.505, 0.926], [10.448, 4.542, 8.985], [8.108, 3.086, 7.974], [0.633, 3.514, 5.968], [5.357, 3.766, 4.097], [7.821, 4.812, 3.494], [5.16, 9.447, 9.708]], "Si": [[9.083, 4.377, 4.394], [5.166, 1.677, 0.537]], "Y": [[1.867, 5.124, 9.15], [1.6, 8.976, 3.062], [4.02, 2.356, 8.809], [6.746, 6.969, 3.338], [9.346, 9.12, 8.57], [5.274, 10.513, 2.845]]}}, "structure_relaxed_by_dft": {"cubic_cell_side_angstrom": 10.901, "positions_angstrom": {"Hf": [[4.254, 10.019, 7.97], [7.281, 1.366, 8.763], [1.461, 5.273, 5.072], [3.388, 5.842, 1.706], [3.77, 8.716, 0.065], [4.022, 7.932, 4.831], [1.776, 7.96, 7.561], [1.374, 1.794, 6.891], [10.652, 2.614, 9.698], [0.411, 4.504, 1.907], [6.92, 10.409, 5.573], [6.847, 9.399, 0.027], [9.31, 2.332, 6.356], [9.897, 7.837, 5.73], [6.949, 7.452, 6.685], [6.192, 3.839, 2.377], [9.229, 9.658, 2.596], [4.32, 2.482, 5.129], [0.43, 7.458, 0.315], [8.63, 5.03, 8.204], [4.556, 5.13, 7.007], [0.534, 1.634, 3.929], [8.341, 6.555, 0.46], [5.711, 5.515, 10.255], [2.043, 1.067, 1.19], [8.999, 1.566, 1.186]], "O": [[8.376, 9.136, 6.438], [10.412, 8.786, 4.08], [0.412, 6.506, 6.355], [3.606, 1.699, 10.896], [5.396, 8.783, 1.381], [2.888, 6.232, 7.473], [5.346, 6.544, 5.755], [2.281, 7.619, 1.315], [10.801, 0.91, 5.682], [4.679, 4.428, 0.99], [2.031, 5.11, 3.049], [5.992, 8.751, 4.48], [4.929, 2.0, 2.146], [2.929, 0.719, 7.628], [5.891, 0.252, 0.653], [7.707, 10.328, 9.223], [10.142, 3.293, 0.778], [7.475, 2.475, 1.861], [1.597, 0.257, 3.027], [1.745, 2.943, 8.682], [3.621, 9.458, 3.687], [6.824, 7.427, 10.271], [5.371, 0.734, 4.95], [8.061, 8.051, 1.904], [3.274, 8.88, 6.528], [0.012, 9.037, 1.453], [7.847, 5.047, 10.05], [7.695, 10.446, 3.736], [4.946, 3.116, 6.902], [1.303, 2.697, 2.32], [3.206, 4.432, 5.59], [9.504, 7.918, 10.339], [2.399, 1.815, 5.058], [0.099, 8.992, 7.124], [1.631, 5.189, 0.437], [10.458, 1.663, 7.938], [0.609, 1.14, 10.799], [4.508, 6.64, 3.134], [5.96, 2.484, 10.222], [10.478, 5.072, 3.854], [1.016, 7.161, 9.312], [2.942, 10.198, 1.084], [5.885, 9.168, 7.016], [4.218, 4.597, 9.035], [6.392, 5.793, 7.97], [2.768, 9.037, 9.082], [4.157, 6.695, 10.759], [9.419, 2.761, 4.278], [8.141, 6.98, 5.08], [8.853, 4.45, 6.032], [2.138, 7.26, 4.578], [10.028, 0.688, 2.689], [8.855, 1.704, 10.076], [10.183, 6.125, 1.267], [6.715, 5.671, 1.375], [5.452, 0.767, 8.233], [7.868, 0.955, 6.691], [8.773, 7.031, 7.688], [8.404, 10.504, 0.93], [10.437, 4.558, 8.98], [8.13, 3.085, 7.972], [0.602, 3.488, 5.939], [5.351, 3.78, 4.116], [7.803, 4.808, 3.488], [5.158, 9.436, 9.708]], "Si": [[9.065, 4.386, 4.396], [5.171, 1.679, 0.549]], "Y": [[1.876, 5.126, 9.135], [1.61, 8.986, 3.041], [4.013, 2.347, 8.811], [6.721, 6.969, 3.322], [9.346, 9.123, 8.538], [5.308, 10.505, 2.855]]}}, "run_times": ["melt and quench on the learned potential PET-MAD-S 1.6 (with VASP's single points, to correct its pressure), 6 runs (99 atoms): 6,061 to 10,644 s each on 4 vCPUs (AMD EPYC).", "r²SCAN+rVV10 relaxation in VASP, 6 runs (99 atoms): 256 to 826 s each on 16 vCPUs (AMD EPYC, Intel Xeon).", "r²SCAN response to a field in VASP, 4 runs (99 atoms): 1,129 to 1,822 s each on 16 vCPUs (AMD EPYC, Intel Xeon).", "r²SCAN+rVV10 force constants in VASP, 4 runs (99 atoms): 522 to 1,160 s each on 16 vCPUs (AMD EPYC, Intel Xeon).", "r²SCAN+rVV10 elastic constants in VASP, 6 runs (99 atoms): 794 to 1,313 s each on 16 vCPUs (AMD EPYC, Intel Xeon).", "HSE06 levels in VASP, 4 runs (99 atoms): 182 to 352 s each on 16 vCPUs (AMD EPYC, Intel Xeon).", "r²SCAN optical spectrum in VASP, 4 runs (99 atoms): 310 to 835 s each on 16 vCPUs (AMD EPYC)."]}